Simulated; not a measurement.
{"formula": "V3Ni5Sb5", "space_group": "C2", "property": "electric field gradients and quadrupole couplings", "method": {"name": "r²SCAN", "program": "our DFT code", "known_error": "In our tests on 74 crystals, 83 quadrupole couplings of various elements lay typically 10% from the measured ones, and within 25% four times in five, though small ones can be far off."}, "notes": ["The gradients are for atoms at rest. Vzz is the tensor's principal value of largest size. A coupling is the size of eQVzz/h, for the isotope's tabulated quadrupole moment Q (Stone, IAEA, INDC(NDS)-0833, 2021). A site's number counts its element's sites in the structure's order.", "Spin–orbit coupling is left out, which can move the gradients at and beside Sb. In our tests it moved some heavy elements' by next to nothing, and Bi's in Bi₂Se₃ by over half."], "caution": "Some of these results are doubtful; see the notes after them.", "structure": {"cell": {"a": 12.741, "b": 5.799, "c": 9.057, "beta": 134.96}, "sites": [["V", "2a", 0, 0, 0], ["V", "4c", 0.1971, 0.9885, 0.7966], ["Ni", "2b", 0, 0.1976, 0.5], ["Ni", "4c", 0.1099, 0.7602, 0.9169], ["Ni", "4c", 0.196, 0.238, 0.2751], ["Sb", "2a", 0, 0.5033, 0], ["Sb", "4c", 0.1146, 0.9821, 0.405], ["Sb", "4c", 0.1763, 0.4878, 0.7775]], "relaxed_in": "r²SCAN", "starting_structure": "a calculated one from the Open Quantum Materials Database"}, "values": {"sites": {"V1": {"Vzz_1e21_V_per_m2": -1.69, "asymmetry": 0.33, "isotope": "51V", "quadrupole_coupling_size_MHz": 2.13, "highest_NQR_line_MHz": 0.452}, "V2": {"Vzz_1e21_V_per_m2": 1.23, "asymmetry": 0.42, "isotope": "51V", "quadrupole_coupling_size_MHz": 1.54, "highest_NQR_line_MHz": 0.325}, "Ni1": {"Vzz_1e21_V_per_m2": 5.12, "asymmetry": 0.86, "isotope": "61Ni", "quadrupole_coupling_size_MHz": 20.0, "highest_NQR_line_MHz": 11.2}, "Ni2": {"Vzz_1e21_V_per_m2": -3.31, "asymmetry": 0.27, "isotope": "61Ni", "quadrupole_coupling_size_MHz": 13.0, "highest_NQR_line_MHz": 6.57}, "Ni3": {"Vzz_1e21_V_per_m2": 4.64, "asymmetry": 0.36, "isotope": "61Ni", "quadrupole_coupling_size_MHz": 18.2, "highest_NQR_line_MHz": 9.28}, "Sb1": {"Vzz_1e21_V_per_m2": 6.74, "asymmetry": 0.04, "Vzz_axis": "at 59° to its shortest bond (to Ni)", "isotope": "121Sb", "quadrupole_coupling_size_MHz": 88.4, "highest_NQR_line_MHz": 26.5}, "Sb2": {"Vzz_1e21_V_per_m2": -9.82, "asymmetry": 0.78, "Vzz_axis": "at 71° to its shortest bond (to Ni)", "isotope": "121Sb", "quadrupole_coupling_size_MHz": 129, "highest_NQR_line_MHz": 35.3}, "Sb3": {"Vzz_1e21_V_per_m2": -8.01, "asymmetry": 0.67, "Vzz_axis": "at 55° to its shortest bond (to Ni)", "isotope": "121Sb", "quadrupole_coupling_size_MHz": 105, "highest_NQR_line_MHz": 29.4}}}, "ground_state": {"method": "r²SCAN", "program": "our DFT code", "energy_above_hull_meV_per_atom": 0, "magnetic_order": "none"}, "notes_on_the_results": {"notes": ["By Löwdin's projections, Sb1's p orbital along the axis of Vzz holds 1.22 electrons, and the two across it 1.27 each on average; Sb2's p orbital along the axis of Vzz holds 1.30 electrons, and the two across it 1.22 each on average; Sb3's p orbital along the axis of Vzz holds 1.29 electrons, and the two across it 1.22 each on average. These counts move charge from anions to cations, so they compare only between sites with like neighbours, and to about 0.03 electron. In our tests an imbalance of under 0.2 electron followed the gradient poorly.", "The gradient at Ni1, Ni2 and Ni3 is less sure than the known error says. In our repeats of gradients over 0.3 × 10²¹ V/m² that passed our other checks, our DFT code's and VASP's sizes differed by over a quarter at 17 of 48 sites of Ni and 12 of 44 of Ir, against 4% of all others.", "Where the asymmetry is near 1, Vzz's sign and axis say little.", "The remaining notes are on the crystal's structure and ground state.", "Without spin–orbit coupling, a narrow gap in r²SCAN of a compound of Sb, Te, Hg or Tl can be too wide as well as too narrow."]}, "run_times": {"this_property": ["Our DFT code, r²SCAN single point with electric field gradients (13 atoms, 160 k-points): 89 s on 4 vCPUs (Intel Xeon).", "Our DFT code, r²SCAN single point (13 atoms, 160 k-points): 64 s on 4 vCPUs (AMD EPYC).", "Together these used 10 vCPU-minutes."]}}